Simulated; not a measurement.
{"series": "Guests on O's site in PbZrO3 (Pbam)", "what_changes": "the guest", "about": "These values are gathered from the members' own records, and the series may have further members that aren't given here. A pair of members is compared in the methods that have both. The methods disagree on it if two put it in opposite orders, each by more than any stated margin, and it's otherwise too close to tell if one is within that margin. Signs are counted likewise. A percentage is null where the mean size is within the margin. Agreement between methods doesn't show that they're right.", "quantities": [{"quantity": "the donor level, at which it stops being positive, in eV below the conduction-band bottom", "methods_and_checks": ["Each member is one guest atom in a supercell at one k-point, corrected for the cell's size, and usually by a larger cell in r²SCAN, which in narrow gaps has four. With VASP its structures were searched for in PBEsol and relaxed in r²SCAN, with rVV10 where that is named. The hybrids HSE06 and DD-RSH-CAM, in our DFT code, start mainly from those and from each other's, and r²SCAN's levels are set against HSE06's band edges, so the three aren't independent. Spin–orbit coupling is left out. Where an element has several sites, members may be on different ones. A value that isn't settled is left out, and the members' own records have further doubts. On 104 measured levels r²SCAN was 14% of the gap off on average, which passed our mark. It missed on 3d metals on a site and in Ge. On 105 measured levels HSE06 was 13% of the gap off on average, which passed our mark. It missed on 3d metals on a site, on interstitials and in Ge. On 98 measured levels DD-RSH-CAM was 16% of the gap off on average, which passed our mark. It missed on 3d metals on a site, on interstitials, in Ge, on single acceptors, on interstitial hydrogen and on 3d metals. The tests of the method as it's run here weren't blind: the calculation, and our rules for which values count, were refined after results on those cases had been seen, though nothing was fitted to them. In earlier blind tests against measurement, all three passed our mark on hydrogen and missed it on single donors, and r²SCAN passed it on 3d metals and missed it on single acceptors. A level in the gap is never negative, so the tally of signs says nothing here."], "members": [{"member": "H", "note": "It is (+1/−1) in r²SCAN and HSE06. It isn't settled in DD-RSH-CAM. The host is probably unstable at 0 K.", "r²SCAN": 0.52, "HSE06": 0.61}, {"member": "C", "note": "It is (+6/−2) in r²SCAN and HSE06. It isn't settled in DD-RSH-CAM. The host is probably unstable at 0 K.", "r²SCAN": 1.67, "HSE06": 1.63}, {"member": "F", "note": "It is (+1/−1) in r²SCAN. It isn't settled in HSE06 and DD-RSH-CAM. The host is probably unstable at 0 K.", "r²SCAN": 0.3}, {"member": "S", "note": "It is (+6/0) in r²SCAN and HSE06. It isn't settled in DD-RSH-CAM. The host is probably unstable at 0 K.", "r²SCAN": 2.82, "HSE06": 2.81}, {"member": "Se", "note": "It is (+6/0) in r²SCAN and HSE06. It isn't settled in DD-RSH-CAM. The host is probably unstable at 0 K.", "r²SCAN": 2.75, "HSE06": 2.76}, {"member": "Br", "note": "It is (+1/−1) in r²SCAN and HSE06. It isn't settled in DD-RSH-CAM. The host is probably unstable at 0 K.", "r²SCAN": 0.27, "HSE06": 0.32}], "agreement": {"margin": 0.05, "HSE06 against r²SCAN": {"on_each_member's_sign": {"agree": 5, "disagree": 0}, "on_each_pair's_order": {"agree": 9, "disagree": 0, "too_close_to_tell": 1}, "mean_difference": 0.02, "mean_absolute_difference_as_percent_of_the_mean_size": 2.5, "mean_absolute_difference_in_changes_between_members_as_percent_of_their_mean_size": 4.4}}}, {"quantity": "the acceptor level, at which it turns negative, in eV above the valence-band top", "methods_and_checks": ["Each member is one guest atom in a supercell at one k-point, corrected for the cell's size, and usually by a larger cell in r²SCAN, which in narrow gaps has four. With VASP its structures were searched for in PBEsol and relaxed in r²SCAN, with rVV10 where that is named. The hybrids HSE06 and DD-RSH-CAM, in our DFT code, start mainly from those and from each other's, and r²SCAN's levels are set against HSE06's band edges, so the three aren't independent. Spin–orbit coupling is left out. Where an element has several sites, members may be on different ones. A value that isn't settled is left out, and the members' own records have further doubts. On 104 measured levels r²SCAN was 14% of the gap off on average, which passed our mark. It missed on 3d metals on a site and in Ge. On 105 measured levels HSE06 was 13% of the gap off on average, which passed our mark. It missed on 3d metals on a site, on interstitials and in Ge. On 98 measured levels DD-RSH-CAM was 16% of the gap off on average, which passed our mark. It missed on 3d metals on a site, on interstitials, in Ge, on single acceptors, on interstitial hydrogen and on 3d metals. The tests of the method as it's run here weren't blind: the calculation, and our rules for which values count, were refined after results on those cases had been seen, though nothing was fitted to them. In earlier blind tests against measurement, all three passed our mark on hydrogen and missed it on single donors, and r²SCAN passed it on 3d metals and missed it on single acceptors. A level in the gap is never negative, so the tally of signs says nothing here."], "members": [{"member": "H", "note": "It is (+1/−1) in r²SCAN and HSE06. It isn't settled in DD-RSH-CAM. The host is probably unstable at 0 K.", "r²SCAN": 3.33, "HSE06": 3.32}, {"member": "C", "note": "It is (+6/−2) in r²SCAN and HSE06. It isn't settled in DD-RSH-CAM. The host is probably unstable at 0 K.", "r²SCAN": 2.19, "HSE06": 2.29}, {"member": "F", "note": "It is (+1/−1) in r²SCAN. It isn't settled in HSE06 and DD-RSH-CAM. The host is probably unstable at 0 K.", "r²SCAN": 3.56}, {"member": "S", "note": "It is (0/−2) in r²SCAN and HSE06. It isn't settled in DD-RSH-CAM. The host is probably unstable at 0 K.", "r²SCAN": 3.72, "HSE06": 3.75}, {"member": "Se", "note": "It is (0/−2) in r²SCAN. It is (0/−4) in HSE06. It isn't settled in DD-RSH-CAM. The host is probably unstable at 0 K.", "r²SCAN": 3.64, "HSE06": 3.64}, {"member": "Br", "note": "It is (+1/−1) in r²SCAN and HSE06. It isn't settled in DD-RSH-CAM. The host is probably unstable at 0 K.", "r²SCAN": 3.58, "HSE06": 3.6}], "agreement": {"margin": 0.05, "HSE06 against r²SCAN": {"on_each_member's_sign": {"agree": 5, "disagree": 0}, "on_each_pair's_order": {"agree": 9, "disagree": 0, "too_close_to_tell": 1}, "mean_difference": 0.028, "mean_absolute_difference_as_percent_of_the_mean_size": 1.0, "mean_absolute_difference_in_changes_between_members_as_percent_of_their_mean_size": 7.4}}}, {"quantity": "formation energy from the elements at 0 K, with the Fermi level in mid-gap, in eV", "methods_and_checks": ["The guest comes from its element at 0 K, and any atom that it replaces returns to its own, so no compound limits their chemical potentials. The Fermi level is in the middle of HSE06's gap, and each method has its own lowest charge there. The elements have r²SCAN's structures and magnetic orders in each method, but for weak moments and moves worth under 0.05 eV, and any change that r²SCAN found in a larger supercell is added in each. Unless it's noted otherwise, the r²SCAN and rev-vdW-DF2 values are VASP's, shifted by our DFT code's difference from it on single points in r²SCAN. The HSE06 value comes from the same code and supercells as its levels, with no dispersion forces. The rev-vdW-DF2 value comes from single points in VASP on r²SCAN's structures and spins, at each charge within 0.5 eV of the lowest in r²SCAN. HSE06's and rev-vdW-DF2's formation energies haven't been checked against measurements."], "members": [{"member": "H", "note": "The host is probably unstable at 0 K.", "r²SCAN": 3.66, "HSE06": 3.45, "rev-vdW-DF2": 3.69}, {"member": "C", "note": "The shift of VASP's values is 0.39 eV downwards. The host is probably unstable at 0 K.", "r²SCAN": 5.85, "HSE06": 5.29, "rev-vdW-DF2": 6.26}, {"member": "N", "note": "The host is probably unstable at 0 K.", "r²SCAN": 4.37, "HSE06": 4.37, "rev-vdW-DF2": 4.19}, {"member": "F", "note": "The host is probably unstable at 0 K.", "rev-vdW-DF2": -1.05}, {"member": "S", "note": "The host is probably unstable at 0 K.", "r²SCAN": 3.22, "HSE06": 3.03, "rev-vdW-DF2": 3.18}, {"member": "Se", "note": "The host is probably unstable at 0 K.", "r²SCAN": 4.13, "HSE06": 3.92, "rev-vdW-DF2": 4.15}, {"member": "Br", "note": "The host is probably unstable at 0 K.", "r²SCAN": 3.32, "HSE06": 3.14, "rev-vdW-DF2": 3.44}]}, {"quantity": "its charge with the Fermi level in mid-gap", "methods_and_checks": ["Each member is one guest atom in a supercell at one k-point, corrected for the cell's size, and usually by a larger cell in r²SCAN, which in narrow gaps has four. With VASP its structures were searched for in PBEsol and relaxed in r²SCAN, with rVV10 where that is named. The hybrids HSE06 and DD-RSH-CAM, in our DFT code, start mainly from those and from each other's, and r²SCAN's levels are set against HSE06's band edges, so the three aren't independent. Spin–orbit coupling is left out. Where an element has several sites, members may be on different ones. A value that isn't settled is left out, and the members' own records have further doubts. On 104 measured levels r²SCAN was 14% of the gap off on average, which passed our mark. It missed on 3d metals on a site and in Ge. On 105 measured levels HSE06 was 13% of the gap off on average, which passed our mark. It missed on 3d metals on a site, on interstitials and in Ge. On 98 measured levels DD-RSH-CAM was 16% of the gap off on average, which passed our mark. It missed on 3d metals on a site, on interstitials, in Ge, on single acceptors, on interstitial hydrogen and on 3d metals. The tests of the method as it's run here weren't blind: the calculation, and our rules for which values count, were refined after results on those cases had been seen, though nothing was fitted to them. In earlier blind tests against measurement, all three passed our mark on hydrogen and missed it on single donors, and r²SCAN passed it on 3d metals and missed it on single acceptors. In the tallies, a charge of 0 or two equal charges count as too close to tell."], "members": [{"member": "H", "note": "The host is probably unstable at 0 K.", "r²SCAN": 1.0, "HSE06": 1.0}, {"member": "C", "note": "The host is probably unstable at 0 K.", "r²SCAN": 6.0, "HSE06": 6.0}, {"member": "N", "note": "The host is probably unstable at 0 K.", "r²SCAN": -1.0, "HSE06": -1.0}, {"member": "F", "note": "The host is probably unstable at 0 K.", "r²SCAN": 1.0}, {"member": "S", "note": "The host is probably unstable at 0 K.", "r²SCAN": 0.0, "HSE06": 0.0}, {"member": "Se", "note": "The host is probably unstable at 0 K.", "r²SCAN": 0.0, "HSE06": 0.0}, {"member": "Br", "note": "The host is probably unstable at 0 K.", "r²SCAN": 1.0, "HSE06": 1.0}], "agreement": {"HSE06 against r²SCAN": {"on_each_member's_sign": {"agree": 4, "disagree": 0, "too_close_to_tell": 2}, "on_each_pair's_order": {"agree": 13, "disagree": 0, "too_close_to_tell": 2}, "mean_difference": 0.0, "mean_absolute_difference_as_percent_of_the_mean_size": 0.0, "mean_absolute_difference_in_changes_between_members_as_percent_of_their_mean_size": 0.0}}}, {"quantity": "the distance from the guest to its nearest atom at that charge, in Å", "methods_and_checks": ["It is VASP's, in the first supercell, after a search in PBEsol, and wasn't checked against measurement. Each functional relaxes from the last one's structure, and stops once it's predicted to gain under 8 meV more (16 in r²SCAN, after its first step), so distances may be a few hundredths of an Å off its own minimum, or still the last one's."], "members": [{"member": "H", "note": "The host is probably unstable at 0 K.", "r²SCAN": 2.21}, {"member": "C", "note": "The host is probably unstable at 0 K."}, {"member": "N", "note": "The host is probably unstable at 0 K.", "r²SCAN": 2.08}, {"member": "F", "note": "The host is probably unstable at 0 K.", "r²SCAN": 2.21}, {"member": "S", "note": "The host is probably unstable at 0 K.", "r²SCAN": 2.45}, {"member": "Se", "note": "The host is probably unstable at 0 K.", "r²SCAN": 2.52}, {"member": "Br", "note": "The host is probably unstable at 0 K.", "r²SCAN": 2.57}]}]}